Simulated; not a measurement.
{"formula": "Mg2Al2Po5", "space_group": "P-3m1", "property": "electric field gradients and quadrupole couplings", "method": {"name": "r²SCAN+rVV10", "program": "dft", "known_error": "In our tests on 74 crystals, 83 quadrupole couplings of various elements lay typically 10% from the measured ones, and within 25% four times in five, though small ones can be far off."}, "notes": ["The gradients are for atoms at rest. Vzz is the tensor's principal value of largest size. A coupling is the size of eQVzz/h, for the isotope's tabulated quadrupole moment Q (Stone, IAEA, INDC(NDS)-0833, 2021). A site's number counts its element's sites in the structure's order.", "Spin–orbit coupling is left out, which can move the gradients at and beside Po. In our tests it moved some heavy elements' by next to nothing, and Bi's in Bi₂Se₃ by over half.", "We haven't compared a gradient at Po1, Po2 and Po3 with measurement, so the known error doesn't cover it.", "The remaining notes are on the crystal's structure and ground state.", "Nearly all the compounds of Po from which the hull is built are copies of like elements' compounds, so a missing competing phase is likelier than usual.", "Without spin–orbit coupling, the gap in r²SCAN+rVV10 of a compound of Pb, Bi or Po can be far wider than the real one, as it is in PbTe and Bi₂Te₃.", "With spin–orbit coupling a gap in r²SCAN+rVV10 is usually too narrow, so it needn't be nearer the real one than the gap without."], "structure": {"cell": {"a": 4.353, "c": 17.894}, "sites": [["Mg", "2d", "1/3", "2/3", 0.0998], ["Al", "2d", "1/3", "2/3", 0.6684], ["Po", "1a", 0, 0, 0], ["Po", "2d", "1/3", "2/3", 0.4019], ["Po", "2d", "1/3", "2/3", 0.8146]], "relaxed_in": "r²SCAN+rVV10", "starting_structure": "a calculated one, made by putting other elements into a structure from the Materials Project or the Crystallography Open Database, with its cell estimated from like compounds, by learned potentials and a fit to DFT's volumes"}, "values": {"sites": {"Mg": {"Vzz_1e21_V_per_m2": 0.081, "asymmetry": 0.0, "isotope": "25Mg", "quadrupole_coupling_size_MHz": 0.39, "highest_NQR_line_MHz": 0.117}, "Al": {"Vzz_1e21_V_per_m2": -1.82, "asymmetry": 0.0, "Vzz_axis": "along c (towards a neighbouring Po)", "isotope": "27Al", "quadrupole_coupling_size_MHz": 6.44, "highest_NQR_line_MHz": 1.93}, "Po1": {"Vzz_1e21_V_per_m2": 4.52, "asymmetry": 0.0}, "Po2": {"Vzz_1e21_V_per_m2": -38.3, "asymmetry": 0.0}, "Po3": {"Vzz_1e21_V_per_m2": 78.8, "asymmetry": 0.0}}}, "ground_state": {"method": "r²SCAN+rVV10", "program": "dft", "energy_above_hull_meV_per_atom": 42, "magnetic_order": "none"}, "notes_on_the_results": {"notes": ["By Löwdin's projections, Al's p orbital along the axis of Vzz holds 0.63 electrons, and the two across it 0.58 each on average. These counts move charge from anions to cations, so they compare only between sites with like neighbours, and to about 0.03 electron. In our tests an imbalance of under 0.2 electron followed the gradient poorly."]}, "run_times": {"this_property": ["r²SCAN+rVV10 single point with electric field gradients (9 atoms, 225 k-points): 27 s on 4 vCPUs (Intel Xeon).", "r²SCAN+rVV10 single point (9 atoms, 225 k-points): 44 s on 4 vCPUs (Intel Xeon).", "Together these used 4.7 vCPU-minutes."]}}